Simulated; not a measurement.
{"material": "amorphous Si₀.₇Sn₀.₃O₂ on GaN", "family": "amorphous insulators on GaN and silicon carbide", "design": {"channel": "GaN", "host": "Si", "guest": "Sn", "share": 0.3, "nitrogen": 0}, "what": "one cell of amorphous Si₀.₇Sn₀.₃O₂", "formula": "Sn11O74Si26", "method": "Quenched from the melt with the learned potential PET-MAD, which also gave the vibrations, and relaxed with its cell in r²SCAN (our DFT code). The gap with vibrations is from one snapshot, so its difference from the gap at rest is noisy. A gap is at Γ. It passes over one filled level for every 20 anions, and up to as many empty ones that are spread over fewer than ten atoms. The optical permittivity is from r²SCAN in VASP.", "check_against_measurements": {"summary": "Barriers for holes were compared with 18 photoemission values from three groups, mostly of simple oxides on GaN. A change of insulator within one group's values was 0.63 eV off, against 1.03 eV for predicting no change, but among the metal oxides alone it was hardly better than predicting no change. Barriers for electrons failed the same check (1.6 eV off, no better than no change), and oxynitrides, the interface's own dipole and the other properties are unchecked.", "properties": {"barrier for holes": {"bar": "missed, with an error in a change of 0.63 eV, where 0.5 was allowed and predicting no change gives 1.03", "least_change_taken_as_resolved": "0.65 eV"}}, "failed": {"barrier for electrons": "an error in a change of 1.63 eV, against a bar of 0.50 and 1.60 for predicting no change"}}, "known_limit": "Against 12 measured cases on GaN and SiC, ten of this method's conduction edges were within about 0.8 eV, as often high as low. MgO's was about 3 eV too low, and that of an oxide of Al and Ti 1.5 eV too high. So a change in the barrier for electrons between insulators was no better than predicting none.", "caveats": ["By our own rule, a cell is partly crystallised if its cations' strongest Bragg peak is over half a perfect crystal's. Glassy ones have 0.15 to 0.4 of it, and some lie between.", "The hybrid's gaps of these glasses can miss those of real films by about 2 eV either way. Silica's is 9.9 eV against a measured 8.9 (Afanas'ev and Stesmans, 2000), and MgO's barriers on GaN are 2.3 eV for holes and 0.1 for electrons, against a measured 1.2 and 2.8 (Supardan and colleagues, 2019)."], "quench_ps": 13.8, "partly_crystallised": false, "density_g_cm3": 2.854, "optical_permittivity_zz": 2.317, "gap_ev": {"r2scan": 3.167, "hse06": 4.313, "dielectric_dependent_pbe0": 6.927, "dielectric_dependent_pbe0_with_vibrations": 6.975}, "cations": {"Si": {"anions_around": 4.0, "median_bond_angstrom": 1.62}, "Sn": {"anions_around": 4.818, "median_bond_angstrom": 1.98}}, "largest_force_left_ev_angstrom": 0.054, "structure_from_learned_potential": {"lattice_angstrom": [[12.336, 0.0, 0.0], [0.0, 12.336, 0.0], [0.0, 0.0, 12.336]], "sites_fractional": [["O", 0.3463, 0.9164, 0.9761], ["O", 0.4645, 0.167, 0.6533], ["O", 0.1151, 0.2454, 0.0589], ["O", 0.7839, 0.4701, 0.5472], ["Si", 0.125, 0.1474, 0.5994], ["Si", 0.5832, 0.1965, 0.701], ["Si", 0.263, 0.7765, 0.2663], ["Si", 0.5193, 0.4377, 0.3465], ["O", 0.8372, 0.011, 0.5359], ["O", 0.364, 0.8135, 0.3426], ["O", 0.0883, 0.2418, 0.6875], ["Si", 0.602, 0.0162, 0.0734], ["O", 0.4408, 0.4161, 0.9432], ["O", 0.0814, 0.4849, 0.8124], ["O", 0.9779, 0.7485, 0.3078], ["Sn", 0.6926, 0.9932, 0.5899], ["Si", 0.9563, 0.9607, 0.5528], ["O", 0.9848, 0.6807, 0.0295], ["O", 0.3508, 0.9377, 0.522], ["Si", 0.7093, 0.8207, 0.1456], ["O", 0.2218, 0.2051, 0.2374], ["Si", 0.9199, 0.7764, 0.7332], ["O", 0.5607, 0.9736, 0.952], ["Si", 0.5889, 0.7501, 0.5877], ["O", 0.9675, 0.8798, 0.9583], ["O", 0.9963, 0.2996, 0.887], ["Si", 0.2134, 0.2876, 0.1363], ["O", 0.6429, 0.7088, 0.1511], ["O", 0.5283, 0.3932, 0.4689], ["O", 0.6444, 0.64, 0.5391], ["O", 0.653, 0.288, 0.6407], ["O", 0.7506, 0.2187, 0.911], ["O", 0.5092, 0.7989, 0.4982], ["Si", 0.0635, 0.8188, 0.3797], ["O", 0.5283, 0.4928, 0.6927], ["O", 0.8726, 0.4536, 0.803], ["O", 0.316, 0.72, 0.5263], ["O", 0.5744, 0.2732, 0.0275], ["O", 0.7711, 0.8344, 0.0288], ["Si", 0.8384, 0.8839, 0.928], ["Sn", 0.454, 0.5794, 0.0001], ["Sn", 0.6933, 0.5669, 0.203], ["O", 0.4786, 0.0633, 0.0982], ["O", 0.9268, 0.144, 0.0103], ["O", 0.372, 0.5107, 0.1211], ["O", 0.0343, 0.0553, 0.5934], ["O", 0.295, 0.8041, 0.1437], ["O", 0.4416, 0.5418, 0.3314], ["Sn", 0.802, 0.624, 0.5191], ["O", 0.3877, 0.1082, 0.9018], ["Sn", 0.4345, 0.0737, 0.5262], ["Si", 0.5712, 0.5988, 0.7574], ["O", 0.1954, 0.4096, 0.1778], ["O", 0.112, 0.1318, 0.8795], ["O", 0.1596, 0.1864, 0.4822], ["O", 0.9538, 0.8713, 0.6521], ["O", 0.5496, 0.6149, 0.883], ["Sn", 0.4745, 0.3735, 0.1104], ["Si", 0.8018, 0.1162, 0.9754], ["O", 0.7888, 0.6274, 0.339], ["Sn", 0.6292, 0.4341, 0.5819], ["Si", 0.1746, 0.1913, 0.7778], ["Si", 0.1937, 0.6896, 0.5587], ["O", 0.5808, 0.5054, 0.0928], ["O", 0.4693, 0.3415, 0.266], ["O", 0.7927, 0.8254, 0.2476], ["Sn", 0.2932, 0.506, 0.27], ["O", 0.1652, 0.7929, 0.9711], ["O", 0.6445, 0.4624, 0.3096], ["O", 0.5823, 0.0319, 0.4858], ["Si", 0.383, 0.8199, 0.4719], ["Si", 0.644, 0.2948, 0.9183], ["O", 0.1684, 0.7278, 0.6833], ["O", 0.8027, 0.5958, 0.9423], ["Si", 0.9809, 0.4264, 0.8738], ["O", 0.2586, 0.2826, 0.8194], ["O", 0.7054, 0.579, 0.753], ["O", 0.5545, 0.2504, 0.8247], ["Si", 0.0372, 0.2018, 0.9638], ["Si", 0.434, 0.0139, 0.9788], ["O", 0.9134, 0.661, 0.6615], ["Si", 0.85, 0.7462, 0.3341], ["Si", 0.0395, 0.7706, 0.9512], ["Si", 0.8994, 0.5796, 0.0324], ["O", 0.7139, 0.0881, 0.071], ["O", 0.3895, 0.168, 0.4125], ["O", 0.16, 0.853, 0.2992], ["O", 0.2235, 0.1065, 0.6844], ["Si", 0.7638, 0.5114, 0.8495], ["O", 0.6568, 0.0878, 0.7128], ["O", 0.8413, 0.77, 0.4659], ["Sn", 0.2624, 0.2539, 0.3824], ["O", 0.3565, 0.6998, 0.9678], ["O", 0.5312, 0.709, 0.698], ["O", 0.0134, 0.7291, 0.8227], ["O", 0.6803, 0.8382, 0.6205], ["Si", 0.2915, 0.8024, 0.0139], ["O", 0.824, 0.8148, 0.8147], ["O", 0.1107, 0.7469, 0.4765], ["O", 0.0034, 0.9203, 0.4369], ["O", 0.3333, 0.2789, 0.0678], ["Sn", 0.3883, 0.2666, 0.9065], ["O", 0.6258, 0.9198, 0.1579], ["O", 0.1496, 0.5628, 0.5693], ["Sn", 0.0743, 0.5996, 0.7078], ["O", 0.9679, 0.4741, 0.9953], ["O", 0.2639, 0.4099, 0.3966], ["O", 0.229, 0.6508, 0.2803], ["O", 0.8419, 0.5585, 0.1458], ["O", 0.6835, 0.4166, 0.8936], ["O", 0.8077, 0.0078, 0.9014]]}, "structure_after_r2scan": {"lattice_angstrom": [[12.135, -0.336, -0.031], [-0.336, 12.345, -0.175], [-0.031, -0.175, 12.518]], "sites_fractional": [["O", 0.3539, 0.9103, 0.9837], ["O", 0.463, 0.1583, 0.6479], ["O", 0.1242, 0.2411, 0.0497], ["O", 0.7821, 0.4767, 0.5413], ["Si", 0.1156, 0.1591, 0.5929], ["Si", 0.5842, 0.195, 0.6938], ["Si", 0.2688, 0.7703, 0.2699], ["Si", 0.5217, 0.436, 0.3476], ["O", 0.8316, 0.9956, 0.5197], ["O", 0.3798, 0.8027, 0.3402], ["O", 0.0995, 0.2578, 0.6824], ["Si", 0.6063, 0.0197, 0.0766], ["O", 0.436, 0.4173, 0.949], ["O", 0.0895, 0.5083, 0.8263], ["O", 0.9722, 0.7738, 0.3029], ["Sn", 0.6869, 0.9917, 0.5815], ["Si", 0.9522, 0.9627, 0.558], ["O", 0.9881, 0.6861, 0.0272], ["O", 0.3436, 0.926, 0.5175], ["Si", 0.7043, 0.8227, 0.1477], ["O", 0.2175, 0.199, 0.2337], ["Si", 0.9151, 0.7822, 0.7363], ["O", 0.5659, 0.9804, 0.9538], ["Si", 0.5868, 0.7456, 0.5971], ["O", 0.9707, 0.8834, 0.9605], ["O", 0.0103, 0.311, 0.8847], ["Si", 0.2187, 0.2807, 0.1351], ["O", 0.6363, 0.707, 0.1509], ["O", 0.5302, 0.389, 0.4658], ["O", 0.6441, 0.6401, 0.5438], ["O", 0.6534, 0.2917, 0.6376], ["O", 0.7498, 0.2123, 0.9098], ["O", 0.502, 0.7893, 0.5133], ["Si", 0.0662, 0.8184, 0.3886], ["O", 0.5239, 0.4857, 0.6946], ["O", 0.8817, 0.4596, 0.8028], ["O", 0.299, 0.7093, 0.5093], ["O", 0.5651, 0.2706, 0.0152], ["O", 0.7732, 0.8335, 0.0358], ["Si", 0.838, 0.8818, 0.9336], ["Sn", 0.4596, 0.5771, 0.005], ["Sn", 0.6937, 0.5707, 0.2041], ["O", 0.4839, 0.066, 0.1015], ["O", 0.9317, 0.15, 0.9989], ["O", 0.3851, 0.5137, 0.131], ["O", 0.0113, 0.0747, 0.6008], ["O", 0.2867, 0.8042, 0.1483], ["O", 0.4481, 0.5406, 0.3395], ["Sn", 0.8026, 0.6302, 0.5146], ["O", 0.3871, 0.1026, 0.908], ["Sn", 0.4255, 0.0675, 0.5199], ["Si", 0.5718, 0.5921, 0.7623], ["O", 0.2037, 0.4027, 0.1769], ["O", 0.1126, 0.1393, 0.8626], ["O", 0.142, 0.1901, 0.4733], ["O", 0.9464, 0.8813, 0.6607], ["O", 0.5529, 0.6113, 0.8865], ["Sn", 0.4777, 0.3744, 0.1117], ["Si", 0.8034, 0.1157, 0.9739], ["O", 0.7846, 0.6372, 0.3383], ["Sn", 0.627, 0.4355, 0.5835], ["Si", 0.1822, 0.1978, 0.7654], ["Si", 0.1766, 0.6802, 0.551], ["O", 0.5923, 0.5003, 0.0881], ["O", 0.4648, 0.3412, 0.2641], ["O", 0.7812, 0.8342, 0.2547], ["Sn", 0.2982, 0.5037, 0.2731], ["O", 0.1708, 0.7917, 0.967], ["O", 0.6471, 0.4616, 0.3056], ["O", 0.5744, 0.0257, 0.4801], ["Si", 0.3803, 0.8094, 0.4698], ["Si", 0.6464, 0.288, 0.9131], ["O", 0.161, 0.7337, 0.6709], ["O", 0.8039, 0.5956, 0.9432], ["Si", 0.9886, 0.4358, 0.8783], ["O", 0.2786, 0.2803, 0.8115], ["O", 0.7073, 0.5721, 0.755], ["O", 0.5561, 0.2446, 0.8179], ["Si", 0.0442, 0.2074, 0.9513], ["Si", 0.4381, 0.0147, 0.9827], ["O", 0.9073, 0.6678, 0.6616], ["Si", 0.8445, 0.7601, 0.3359], ["Si", 0.0412, 0.7761, 0.9495], ["Si", 0.8997, 0.5833, 0.0338], ["O", 0.722, 0.094, 0.076], ["O", 0.378, 0.1628, 0.4142], ["O", 0.1756, 0.8466, 0.3214], ["O", 0.2177, 0.1124, 0.6673], ["Si", 0.7686, 0.5094, 0.8483], ["O", 0.6619, 0.0923, 0.7019], ["O", 0.842, 0.7788, 0.4673], ["Sn", 0.2563, 0.2503, 0.3787], ["O", 0.3599, 0.6939, 0.9808], ["O", 0.534, 0.7009, 0.7062], ["O", 0.0124, 0.7375, 0.821], ["O", 0.6779, 0.8418, 0.6277], ["Si", 0.2949, 0.7973, 0.0204], ["O", 0.8201, 0.8102, 0.8216], ["O", 0.0855, 0.7212, 0.4686], ["O", 0.0259, 0.9209, 0.4589], ["O", 0.3398, 0.2713, 0.0704], ["Sn", 0.3975, 0.2609, 0.9109], ["O", 0.623, 0.9207, 0.1547], ["O", 0.1303, 0.5544, 0.5755], ["Sn", 0.0654, 0.6063, 0.7124], ["O", 0.9643, 0.4765, 0.9994], ["O", 0.2627, 0.4063, 0.3948], ["O", 0.2299, 0.6436, 0.2778], ["O", 0.8437, 0.5691, 0.147], ["O", 0.69, 0.4099, 0.8912], ["O", 0.8044, 0.0022, 0.9067]]}, "run_times": ["r²SCAN and HSE06 on the channel's crystal in our DFT code (4 atoms): 11 s on 16 vCPUs (Intel Xeon).", "melt, quench and vibrations of the glass with PET-MAD, 6 runs (111 atoms): 986 to 2,793 s each on 4 vCPUs (AMD EPYC, Intel Xeon).", "r²SCAN relaxation of the glass in our DFT code, 6 runs (111 atoms): 178 to 680 s each on 16 vCPUs (AMD EPYC, Intel Xeon).", "levels of the glass in our DFT code, once with HSE06 and twice with dielectric-dependent PBE0, 6 runs (111 atoms): 250 to 629 s each on 16 vCPUs (AMD EPYC, Intel Xeon).", "melt and quench of the insulator on the channel with PET-MAD, 10 runs (297 atoms): 581 to 1,803 s each on 16 vCPUs (AMD EPYC, Intel Xeon).", "r²SCAN relaxation of the stack in our DFT code, 10 runs (387 atoms): 450 to 1,264 s each on 16 vCPUs (AMD EPYC, Intel Xeon)."]}